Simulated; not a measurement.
{"formula": "CsCaPdF6", "space_group": "Imma", "property": "band gap", "method": {"name": "HSE06, without phonons or spin–orbit coupling", "program": "dft", "known_error": "In our one test on a magnet of a 4d or 5d metal HSE06's gap was about 2 eV wider than the measured one, and in 44 magnetic insulators of 3d metals it missed by 0.7 eV on average."}, "notes": ["HSE06's band edges were sought on its k-mesh, at points where the ground state's bands lie at or near their edges, and where its own levels pointed to a narrower gap. So a place that symmetry doesn't fix is usually taken from those bands, and is only rough.", "Excitations within a partly filled d shell can absorb light far below this gap.", "Coordinates of k are in the reciprocal axes of the conventional cell.", "The remaining notes are on the crystal's structure and ground state.", "r²SCAN can choose the wrong magnetic order, or give one to a crystal that really has none."], "caution": "The crystal's structure or ground state is in some doubt; see the notes after the results.", "values": {"band_gap_eV": 3.15, "gap_type": "indirect, but nearly direct", "valence_top_at": "zone-boundary point k = (0, 0.5, 0.5)", "conduction_bottom_at": "zone-boundary point k = (0, 0, 1)", "least_direct_gap_eV": 3.16, "least_direct_gap_at": "near k = (0, 0.55, 0)", "sizes_of_the_largest_moments_within_atomic_spheres_μB": {"Pd": 0.61}}, "structure": {"cell": {"a": 7.6, "b": 8.004, "c": 10.204}, "sites": [["Cs", "4e", 0, 0.25, 0.6491], ["Ca", "4c", 0.25, 0.25, 0.25], ["Pd", "4a", 0, 0, 0], ["F", "4e", 0, 0.25, 0.3584], ["F", "4e", 0, 0.25, 1.0728], ["F", "16j", 0.1827, -0.0125, 0.1349]], "relaxed_in": "r²SCAN", "starting_structure": "a calculated one from the Alexandria database"}, "ground_state": {"method": "r²SCAN", "program": "dft", "energy_above_hull_meV_per_atom": 53, "band_gap_eV": 1.41, "magnetic_order": "antiferromagnetic"}, "notes_on_the_results": {"notes": ["The remaining notes are on the crystal's structure and ground state.", "The crystal's relaxation moved far from the starting structure."]}, "run_times": {"this_property": ["HSE06 single point with band energies (18 atoms, 3×3×3 k-mesh, bands at 8 k-points, spin-polarised): 43 s on 16 vCPUs (AMD EPYC)."]}}